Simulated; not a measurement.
{"formula": "ScTaPt2Sn2", "space_group": "Pmn2_1", "property": "spin–orbit splittings at the band edges", "method": {"name": "r²SCAN with spin–orbit coupling", "program": "dft", "known_error": "In our tests on 11 semiconductors with no atom heavier than tellurium, r²SCAN's split-off energies were typically 5% under the measured ones (in Carrier and Wei, arXiv:cond-mat/0403409), while its gaps are usually too narrow, and its spin splittings have had only one test against measurement (Sakano et al., arXiv:1205.3005)."}, "notes": ["The bands, and so the gap, were made self-consistent with spin–orbit coupling, with no atom moved.", "Coordinates of k are in the reciprocal axes of the conventional cell.", "The remaining notes are on the crystal's structure and ground state.", "In an intermetallic compound, boride, carbide or silicide of a transition metal, the gap in r²SCAN can be too wide as well as too narrow."], "caution": "The crystal's structure or ground state is in some doubt; see the notes after the results.", "values": {"r²SCAN_gap_without_the_coupling_eV": 0.79, "r²SCAN_gap_with_the_coupling_eV": 0.71, "valence_top_at": "Γ", "conduction_bottom_at": "near k = (0.5, 0, 0.02)", "valence_spin_splitting_meV": 0, "valence_spin_splitting_coefficient_α_eV_Å": 0.09, "conduction_spin_splitting_meV": 12, "conduction_spin_splitting_coefficient_α_eV_Å": 0.29}, "structure": {"cell": {"a": 4.445, "b": 8.907, "c": 6.295}, "sites": [["Sc", "2a", 0, 0.1225, 0], ["Ta", "2a", 0, 0.6249, 0.0096], ["Pt", "2a", 0, 0.386, 0.2687], ["Pt", "2a", 0, 0.8635, 0.243], ["Sn", "2a", 0, 0.1218, 0.4953], ["Sn", "2a", 0, 0.6303, 0.5165]], "relaxed_in": "r²SCAN", "starting_structure": "a calculated one from the Open Quantum Materials Database"}, "ground_state": {"method": "r²SCAN", "program": "dft", "energy_above_hull_meV_per_atom": 14, "magnetic_order": "none"}, "notes_on_the_results": {"notes": ["Without the coupling, neither edge is a threefold level that lies clear of the other bands, so no split-off energy is given.", "Spins at the valence edge: the band's two branches lie within 1 meV of each other. Near Γ they part by 2αk, with a linear coefficient α of 0.09 eV Å along [1 0 0] and next to nothing across it. The spins keep mostly to one axis, along [0 1 0]. Their component along it makes up 95% of their squared length, with each direction of k weighted by its splitting squared. Rashba's pattern makes up 72% of the spins' squared length, with the same weights.", "Spins at the conduction edge: the band's two branches lie 12 meV apart. The edge lies 0.021 Å⁻¹ from the zone-boundary point k = (0.5, 0, 0), where time reversal makes them meet, and 2.9 meV lower than the band there. Near that point they part by 2αk, with a linear coefficient α of 0.29 eV Å across [0 1 0] and next to nothing along it. The spins keep mostly to one axis, along [0 1 0]. Their component along it makes up 100% of their squared length, with each direction of k weighted by its splitting squared. But the spin–orbit field that splits the branches keeps less to one axis than the spins do, since they follow it more fully along some axes than along others. The field's share, which is the largest α² over the sum of α² along α's three principal axes, is 53%, and counts as the overall share. Rashba's pattern makes up 50% of the spins' squared length, with the same weights.", "The remaining notes are on the crystal's structure and ground state.", "The crystal lies 14 meV per atom above another structure of this formula, one from our own calculations in space group I-42d."]}, "run_times": {"this_property": ["r²SCAN+SOC single point with band energies (12 atoms, 72 k-points, with a search for the band edges over many further k-points): 77 s on 16 vCPUs (AMD EPYC)."]}}